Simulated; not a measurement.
{"material": "amorphous SiO₂/largely crystalline HfO₂ with an oxide layer of 75% Sc and 25% Ga", "family": "dipole layers between amorphous silica and largely crystalline hafnia", "design": {"dopant": "Ga", "codopant": "Sc", "share": 75}, "added_cations_1e14_per_cm2": {"Ga": 1.81, "Sc": 5.44}, "method": "Learned potentials made this structure. NEP89 quenched the two films, and PET-MAD relaxed them, and then, with every mass set to 25 u, melted the middle of the stack at 5000 K, held it at 3200 K for 4.5 ps, cooled it to 1400 K in 9 ps and then to 100 K, and relaxed it. r²SCAN at 500 eV (PAW, Γ point, dipole correction) then relaxed it for up to 12 steps, towards 0.12 eV/Å. Atoms tagged 0 stayed where the potentials put them, and those tagged 2 moved as one body. The undoped stacks' and crystalline oxides' values were calculated beforehand in the DFT code, with the same PAW files. A threshold shift is the vacuum step of a blank, which is the same stack with a layer of HfO₂, less this stack's.", "check_against_measurements": "This method missed its check: for six elements, differences between mean shifts were 0.32 V off, where 0.25 was allowed and predicting no change gives 0.44. That supports a large change's direction, and not its size. The other quantities are unchecked. No measured shift was compared for Ga. Measured with Sc alone, in other stacks: −0.05 V for a whole film of its oxide, with fixed charge taken out (Adachi et al., ECS Transactions 11(4), 157, 2007).", "limits": "There is no silicon channel, gate metal or fixed charge, and the layer was put at the interface by hand. The potentials have no explicit long-range electrostatics. PET-MAD's energies favour large dipoles more than r²SCAN's do, so it probably exaggerates differences between layers. The slab's free faces can set its gap. The melt's height is fixed by an assumed volume for each oxide, which the added thickness mostly repeats.", "note": "This is one small glass. Its step scatters from glass to glass by 0.6 to 1.2 V, depending on the layer, so only the mean of many is a prediction. A state's shares are as the DFT code divides it among the atoms, and another division would give other shares.", "zero_of_the_shifts": "The blank only adds HfO₂ to HfO₂, which should shift nothing, yet its vacuum step lies 0.26 ± 0.05 V from that of the stack with no layer, for an unknown cause. So the zero of these shifts is unsure by about that much, and those from the blank were mostly more negative than the measured ones. This layer's mean shift is negative from the blank and positive from the stack with no layer, so the calculation doesn't show which way it moves a threshold.", "threshold_shift_of_all_cells_V": {"mean": -0.206, "standard_error": 0.065, "cells": 125, "mean_from_the_stack_with_no_layer": 0.062}, "r2SCAN": {"vacuum_step_hafnia_less_silica_eV": -0.279, "slab_gap_eV": 4.009, "highest_filled_state_shares": {"O": 0.95, "Si": 0.0, "Hf": 0.05, "Sc": 0.0, "Ga": 0.0}, "lowest_empty_state_shares": {"O": 0.45, "Si": 0.04, "Hf": 0.11, "Sc": 0.34, "Ga": 0.06}, "threshold_shift_V": -1.583, "largest_force_left_eV_per_angstrom": 0.038, "dopants": {"Ga": {"effective_coordination_number": 4.06, "oxygen_bond_angstrom": 1.879, "share_of_its_oxygens_on_Si": 0.12, "share_of_its_oxygens_on_Hf": 0.5}, "Sc": {"effective_coordination_number": 4.69, "oxygen_bond_angstrom": 2.061, "share_of_its_oxygens_on_Si": 0.3, "share_of_its_oxygens_on_Hf": 0.5}}, "Si_O_Si_bridges": 44, "oxygens_on_one_Si": 8, "O_O_bonds": 0}, "structure_from_the_learned_potentials": {"cell_angstrom": [10.5, 10.5, 28.0], "elements": "O O O O Si O Si O O O O O Si O O Si Si Si O Si Si O O O Si O Si O O Si O O O Si O O O O O Si Si O O Si O O O O O Si Si O O O O O O Si Si O Si O O O Si Si O O Si O O Si O Hf Hf O O O O O O O O O O O O Hf O O Hf Hf O O O Hf Hf O O Hf O Hf Hf O Hf Hf Hf Hf O O Hf O Hf O O O O O O O O O O Hf O O O O Hf Hf Hf Hf O O O O Hf O Hf O O Hf O O O O Sc Ga O O O Sc Sc O Sc Sc O O O Sc O O O Ga", "tags": "01001111001000010100011011110001001000001110110010001011111100011010110121211222221112211222122211121112112111222212111121112122211212222221211111111111111111111111", "positions_angstrom": [[7.958, 3.794, 7.436], [6.275, 8.707, 9.823], [5.118, 6.359, 5.136], [9.864, 5.05, 5.885], [2.826, 9.814, 9.295], [0.64, 2.875, 9.479], [3.432, 3.346, 11.085], [6.957, 10.247, 11.95], [9.252, 0.925, 7.587], [0.346, 1.408, 5.454], [4.802, 4.208, 11.41], [6.62, 9.999, 7.45], [1.799, 3.466, 8.398], [5.679, 4.941, 7.225], [5.818, 0.955, 5.277], [1.047, 8.528, 11.454], [1.825, 1.175, 6.132], [6.011, 8.906, 11.402], [1.164, 7.209, 6.343], [4.845, 2.131, 5.828], [5.746, 4.946, 5.592], [6.482, 3.779, 9.483], [6.77, 2.395, 11.586], [1.703, 10.051, 6.138], [0.928, 1.41, 10.084], [4.61, 9.329, 11.934], [7.829, 6.537, 11.891], [7.289, 5.003, 11.753], [5.318, 7.782, 7.466], [0.31, 5.913, 6.917], [3.46, 8.271, 5.791], [3.789, 1.783, 11.375], [8.858, 8.914, 8.616], [5.643, 9.071, 8.399], [1.563, 7.512, 12.599], [2.117, 8.838, 8.216], [7.311, 4.863, 5.127], [4.976, 3.59, 5.076], [1.847, 2.175, 7.42], [2.095, 8.552, 6.618], [9.471, 7.511, 9.277], [0.145, 9.602, 12.339], [7.786, 0.718, 9.709], [9.296, 1.217, 5.958], [0.126, 1.357, 14.135], [3.046, 3.667, 9.451], [4.357, 10.012, 8.717], [9.771, 6.56, 7.942], [8.477, 6.857, 10.401], [6.4, 3.652, 7.909], [5.002, 7.804, 5.866], [8.697, 2.614, 5.382], [0.268, 7.835, 10.217], [8.28, 0.032, 5.408], [10.297, 0.277, 9.82], [8.989, 1.214, 12.115], [2.321, 3.867, 12.145], [9.008, 0.019, 8.871], [7.648, 1.108, 11.251], [3.351, 7.06, 14.623], [6.719, 10.214, 5.813], [3.318, 1.574, 5.554], [5.481, 2.404, 7.338], [1.06, 1.429, 11.743], [10.414, 0.682, 12.674], [8.514, 4.124, 5.94], [2.252, 0.803, 9.399], [6.064, 8.851, 5.188], [6.333, 3.89, 11.074], [6.569, 7.575, 12.089], [1.253, 4.799, 7.649], [2.008, 7.926, 14.122], [6.259, 2.352, 21.101], [8.774, 9.306, 18.67], [7.723, 2.35, 22.493], [2.386, 0.588, 19.115], [10.126, 4.007, 19.229], [1.006, 5.853, 21.104], [1.006, 9.357, 21.1], [1.008, 2.356, 21.11], [8.981, 9.366, 20.903], [3.77, 7.606, 22.859], [4.706, 1.764, 17.093], [10.128, 5.626, 17.277], [2.711, 9.42, 14.11], [6.576, 4.098, 22.923], [3.733, 9.367, 20.904], [0.884, 0.678, 17.676], [3.484, 1.998, 14.124], [3.768, 4.104, 22.87], [5.146, 7.601, 21.394], [7.728, 5.85, 22.492], [9.596, 10.438, 16.979], [1.331, 7.605, 22.912], [8.984, 2.354, 20.911], [5.14, 0.603, 21.393], [8.324, 7.873, 15.011], [8.399, 9.777, 14.502], [1.812, 4.135, 15.339], [10.39, 0.606, 21.395], [4.858, 0.576, 19.323], [6.14, 7.604, 17.645], [3.305, 9.278, 18.812], [6.581, 7.601, 22.919], [3.414, 5.9, 18.836], [6.189, 0.539, 17.847], [7.728, 9.354, 22.489], [3.516, 2.306, 18.735], [10.2, 0.658, 19.288], [2.36, 4.102, 18.925], [2.478, 5.853, 22.489], [6.255, 9.352, 21.104], [2.477, 2.354, 22.498], [9.016, 4.105, 22.866], [1.7, 9.366, 17.331], [1.324, 0.603, 22.922], [4.581, 9.229, 17.154], [7.584, 4.03, 18.749], [2.265, 7.554, 18.959], [9.217, 7.923, 16.772], [9.015, 0.602, 22.868], [10.15, 7.696, 19.141], [4.884, 4.08, 19.025], [8.724, 5.825, 18.717], [6.573, 0.603, 22.918], [7.653, 0.583, 19.231], [3.766, 0.606, 22.866], [1.327, 4.107, 22.924], [10.393, 7.606, 21.391], [8.736, 2.362, 18.77], [0.731, 7.47, 17.272], [10.392, 4.102, 21.398], [7.146, 9.388, 17.352], [8.983, 5.856, 20.907], [9.02, 7.607, 22.86], [3.735, 5.85, 20.907], [2.477, 9.357, 22.488], [3.733, 2.358, 20.912], [5.14, 4.099, 21.398], [2.124, 5.873, 17.122], [6.257, 5.849, 21.107], [0.957, 4.062, 17.419], [4.842, 7.65, 19.279], [10.042, 2.482, 17.058], [7.217, 5.908, 17.228], [8.641, 6.8, 13.274], [3.478, 5.33, 15.654], [6.931, 0.119, 13.86], [2.358, 9.233, 10.764], [7.598, 7.593, 19.083], [5.185, 10.489, 14.35], [3.653, 0.376, 12.784], [1.788, 2.922, 13.779], [2.07, 2.258, 17.262], [4.499, 8.773, 15.16], [8.901, 1.294, 15.689], [7.465, 1.935, 17.095], [7.168, 1.78, 14.532], [4.616, 6.174, 17.225], [5.176, 2.224, 15.199], [5.182, 4.093, 15.886], [6.352, 7.844, 15.378], [0.83, 7.694, 15.189], [6.068, 4.44, 17.555]]}, "structure_after_r2SCAN": {"cell_angstrom": [10.5, 10.5, 28.0], "elements": "O O O O Si O Si O O O O O Si O O Si Si Si O Si Si O O O Si O Si O O Si O O O Si O O O O O Si Si O O Si O O O O O Si Si O O O O O O Si Si O Si O O O Si Si O O Si O O Si O Hf Hf O O O O O O O O O O O O Hf O O Hf Hf O O O Hf Hf O O Hf O Hf Hf O Hf Hf Hf Hf O O Hf O Hf O O O O O O O O O O Hf O O O O Hf Hf Hf Hf O O O O Hf O Hf O O Hf O O O O Sc Ga O O O Sc Sc O Sc Sc O O O Sc O O O Ga", "tags": "01001111001000010100011011110001001000001110110010001011111100011010110121211222221112211222122211121112112111222212111121112122211212222221211111111111111111111111", "positions_angstrom": [[7.958, 3.794, 7.436], [6.319, 8.619, 9.763], [5.118, 6.359, 5.136], [9.864, 5.05, 5.885], [2.83, 9.819, 9.28], [0.649, 2.868, 9.481], [3.476, 3.218, 11.003], [6.932, 10.148, 11.846], [9.252, 0.925, 7.587], [0.346, 1.408, 5.454], [4.812, 4.102, 11.412], [6.62, 9.999, 7.45], [1.799, 3.466, 8.398], [5.679, 4.941, 7.225], [5.818, 0.955, 5.277], [1.073, 8.441, 11.357], [1.825, 1.175, 6.132], [6.052, 8.772, 11.339], [1.164, 7.209, 6.343], [4.845, 2.131, 5.828], [5.746, 4.946, 5.592], [6.474, 3.728, 9.475], [6.782, 2.325, 11.574], [1.703, 10.051, 6.138], [0.92, 1.383, 10.046], [4.616, 9.077, 11.844], [7.909, 6.424, 11.813], [7.315, 4.918, 11.706], [5.318, 7.782, 7.466], [0.31, 5.913, 6.917], [3.46, 8.271, 5.791], [3.849, 1.646, 11.21], [8.858, 8.914, 8.616], [5.643, 9.071, 8.399], [1.589, 7.327, 12.386], [2.117, 8.838, 8.216], [7.311, 4.863, 5.127], [4.976, 3.59, 5.076], [1.847, 2.175, 7.42], [2.095, 8.552, 6.618], [9.474, 7.506, 9.242], [0.132, 9.452, 12.251], [7.755, 0.702, 9.664], [9.296, 1.217, 5.958], [0.138, 1.17, 14.041], [3.089, 3.63, 9.39], [4.357, 10.012, 8.717], [9.771, 6.56, 7.942], [8.516, 6.782, 10.329], [6.4, 3.652, 7.909], [5.002, 7.804, 5.866], [8.697, 2.614, 5.382], [0.316, 7.816, 10.089], [8.28, 0.032, 5.408], [10.284, 0.262, 9.787], [8.998, 1.09, 12.033], [2.325, 3.706, 12.014], [8.989, 0.012, 8.856], [7.625, 1.029, 11.222], [3.378, 6.847, 14.365], [6.719, 10.214, 5.813], [3.318, 1.574, 5.554], [5.481, 2.404, 7.338], [1.069, 1.306, 11.698], [10.404, 0.519, 12.585], [8.514, 4.124, 5.94], [2.223, 0.788, 9.323], [6.064, 8.851, 5.188], [6.342, 3.809, 11.065], [6.69, 7.493, 12.05], [1.253, 4.799, 7.649], [2.031, 7.711, 13.916], [6.349, 2.078, 20.786], [8.855, 9.058, 18.377], [7.814, 2.075, 22.178], [2.456, 0.333, 18.796], [10.221, 3.742, 18.929], [1.096, 5.578, 20.789], [1.096, 9.082, 20.785], [1.099, 2.081, 20.795], [9.072, 9.091, 20.588], [3.86, 7.332, 22.544], [4.792, 1.515, 16.813], [10.204, 5.368, 16.978], [2.7, 9.212, 13.909], [6.666, 3.823, 22.608], [3.823, 9.092, 20.589], [0.968, 0.419, 17.355], [3.433, 1.736, 13.908], [3.858, 3.83, 22.555], [5.236, 7.326, 21.079], [7.819, 5.575, 22.177], [9.654, 10.204, 16.686], [1.421, 7.33, 22.598], [9.074, 2.079, 20.596], [5.23, 0.328, 21.078], [8.408, 7.683, 14.835], [8.468, 9.574, 14.27], [1.878, 3.933, 15.102], [10.48, 0.331, 21.08], [4.928, 0.29, 19.011], [6.203, 7.351, 17.355], [3.372, 9.023, 18.52], [6.672, 7.326, 22.604], [3.509, 5.641, 18.534], [6.281, 0.29, 17.567], [7.819, 9.079, 22.174], [3.588, 2.043, 18.43], [10.286, 0.386, 18.973], [2.457, 3.838, 18.63], [2.568, 5.578, 22.174], [6.346, 9.077, 20.789], [2.567, 2.079, 22.183], [9.106, 3.83, 22.552], [1.768, 9.096, 17.039], [1.414, 0.328, 22.607], [4.638, 8.953, 16.864], [7.679, 3.808, 18.457], [2.343, 7.292, 18.681], [9.293, 7.689, 16.582], [9.106, 0.327, 22.553], [10.231, 7.417, 18.865], [4.978, 3.823, 18.694], [8.801, 5.596, 18.412], [6.663, 0.328, 22.604], [7.732, 0.319, 18.943], [3.856, 0.331, 22.551], [1.418, 3.832, 22.609], [10.484, 7.331, 21.076], [8.826, 2.121, 18.496], [0.828, 7.2, 17.037], [10.482, 3.827, 21.084], [7.217, 9.141, 17.039], [9.073, 5.581, 20.592], [9.11, 7.332, 22.545], [3.826, 5.576, 20.592], [2.567, 9.082, 22.173], [3.823, 2.083, 20.597], [5.231, 3.824, 21.083], [2.205, 5.62, 16.859], [6.347, 5.574, 20.792], [1.037, 3.81, 17.152], [4.917, 7.375, 18.973], [10.118, 2.239, 16.78], [7.291, 5.663, 16.9], [8.802, 6.615, 13.137], [3.55, 5.1, 15.372], [6.933, -0.135, 13.771], [2.365, 9.27, 10.761], [7.662, 7.342, 18.783], [5.171, 10.295, 14.169], [3.61, 0.167, 12.595], [1.756, 2.708, 13.603], [2.151, 2.006, 16.948], [4.55, 8.523, 14.895], [8.943, 1.101, 15.469], [7.531, 1.735, 16.868], [7.169, 1.55, 14.344], [4.687, 5.942, 16.904], [5.164, 1.988, 14.925], [5.24, 3.856, 15.587], [6.416, 7.637, 15.094], [0.842, 7.445, 14.951], [6.176, 4.169, 17.241]]}, "run_times": ["melt and quench of 2 cells with the learned potential PET-MAD, 64 runs (164 atoms): 4,152 to 5,146 s each on 4 vCPUs (AMD EPYC).", "r²SCAN relaxation, 127 runs (164 atoms): 97 to 1,127 s each on 16 vCPUs (AMD EPYC, Intel Xeon).", "HSE06 single point, 4 runs (164 atoms): 407 to 981 s each on 16 vCPUs (AMD EPYC, Intel Xeon)."]}